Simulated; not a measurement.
{"property": "core-level binding energies and their shifts (XPS)", "surface": "fluorinated monoclinic HfO₂(-111), with 18.3 F per nm²", "species": "ZrCl4 (zirconium tetrachloride), adsorbed whole. 1 of its Cl is bonded to 1 Hf of the surface; its Zr is bonded to 3 F of the surface.", "structure_from": "r²SCAN+rVV10 in our DFT code relaxed it, after a search with a learned potential. It's a structure in which the adsorbate stays whole, but not the lowest. In that functional it lies at -0.94 eV from the clean slab and the free adsorbate.", "series": ["Core levels after adsorption of compounds of Zr on fluorinated monoclinic HfO₂(-111), with 18.3 F per nm², changing the ligands", "Core levels after adsorption of the compounds MCl4 on fluorinated monoclinic HfO₂(-111), with 18.3 F per nm², changing the central atom M", "Core levels after adsorption of ZrCl4 on fluorinated crystalline oxides, changing the oxide", "Core levels after adsorption of ZrCl4 on monoclinic HfO₂(-111), changing how the surface is ended"], "slab": "The slab was cut from the bulk crystal, with 3 trilayers, of which the lowest is held. Some of the top layer's O were each exchanged for two F, at places that were sought with the learned potential PET-MAD and ranked in r²SCAN+rVV10. That layer is an oxyfluoride, with about a quarter of the F below the surface. Its back has the same ending, which is held too. Here its cell has 48 F, 36 Hf, 48 O, Zr and 4 Cl in all, on 1.31 nm², which makes 0.76 of the added species per nm². The clean face is metastable, as a rearranged form of a slab of 132 atoms lies about 2.0 eV lower in r²SCAN+rVV10.", "definition": "A binding energy is the energy that takes one electron out of that atom's core shell, with the other electrons relaxed and the nuclei held, as in the main line of an X-ray photoelectron spectrum (XPS). It counts from the clean face's vacuum level, with the substrate's own lines held where they are on the clean face, as spectra are aligned in practice. A measured spectrum counts from the sample's Fermi level, and so lies several eV lower, so it's the distances between the lines here, the substrate's included, that compare with one. A shift is this line less the other, so that a positive one is a higher binding energy. Its initial-state part is the change in the depth of the shell's Kohn–Sham level without a hole, and its final-state part is the rest, which is negative where the hole is better screened. Satellites, multiplets and vibrations are left out.", "method": "Plane-wave PAW DFT in VASP 6.6.1, in r²SCAN, HSE06 and PBEsol, all on that one structure, with a cutoff of 450 eV, real-space projectors, Gaussian smearing of 0.05 eV, the Γ point, and the Coulomb kernel cut off across the vacuum. The PAW files are F, Hf_sv_GW, O, Zr_sv and Cl_GW. Each energy is the difference of two self-consistent total energies, with and without the hole (ΔSCF). The hole is spherical and has no spin, and the rest of the core is frozen. The runs have no spin. The electron leaves the slab. Our own classical correction turns the thin slab, with a hole in every cell, into a thick solid with one hole. It treats the hole as a charge in a layered dielectric (after Komsa and Pasquarello, Phys. Rev. Lett. 110, 095505, 2013), whose permittivity is the slab's own answer to a field in r²SCAN. With a hole the bands' fillings are held, with few or no empty bands, so VASP's warnings of too few bands and of their order are expected. The energy is minimised until a step gains under 3 meV, or for at most 16 steps (twice, if those still gain over 30), in PBEsol from the ground state's orbitals, and then in each other functional from the last one's. That aims at the state which grows out of the ground state, though where the hole pulls an empty level down, electrons can drift into it. Charges are Bader's, from critic2, and count the hole's own. They're only a rough guide to a shift, since a hole makes its atom's basin swell, and the border between two atoms of one element moves easily. So a species' gain of Bader electrons overstates what the hole draws from the slab, most of all where its atom is bonded to the surface. A bond here is a distance within about 0.4 Å of the sum of two covalent radii.", "scale": "The calculation gives only differences, so each functional is made to match one measured line of each element, which no shift depends on: Zr 3d5/2 at 178.8 eV from the Fermi level in zirconium (as given by the X-Ray Data Booklet), with HSE06 made to match r²SCAN on ZrCl4 gas instead; Cl 2p3/2 at 207.39 eV in HCl gas (as given by Beach, 1985); Hf 4f7/2 at 14.2 eV from the Fermi level in hafnium (as given by the X-Ray Data Booklet), with HSE06 made to match r²SCAN on HfCl4 gas instead; F 1s at 694.31 eV in HF gas (as given by Beach, 1985); O 1s at 539.9 eV in H2O gas (as given by Ozaki et al., 2016). ", "known_errors": "Our lab check was on OH, water and small molecules on oxides, half of them on TiO₂. r²SCAN missed 14 measured shifts between two lines of one element in one sample by 0.30 eV on average, or 11% of their mean size (HSE06 by 0.31 eV and PBEsol by 0.29 eV), and by 1.1 at most, and had the right sign in 14 of the 14 of 0.2 eV or more. It missed 4 distances between lines of unlike elements by 0.34 eV on average, or 0.16% (HSE06 by 0.26 eV and PBEsol by 0.53 eV), and by 0.5 at most. That met our own marks. It had no case like this one, with such a species on this sort of substrate, so these values' errors may be larger. A transition metal's own line in a compound is less sure: r²SCAN missed 6 measured shifts of Ti, Cr, Fe and Co between gases by 0.45 eV on average, or 18% (HSE06 by 0.30 eV). The scale of Zr and Hf is set in a metallic crystal, and carries over to other materials less well. On such scales r²SCAN's binding energies of gases were off from measurements by -0.1 to +0.1 eV for Sn, -1.2 to -0.3 eV for Ti, -1.1 to -0.3 eV for Cr, +0.3 to +0.4 eV for Fe and +0.2 to +0.9 eV for Co (at most 0.3%), and no other element was tested. A distance between such a line and another element's has that error too, and shifts between like compounds should be surer. On the molecules by which we chose the PAW files, r²SCAN's shifts differed on average from those of all-electron PySCF, whose whole core relaxes, by 0.05 eV for Zr (2%; 4 molecules; 0.05 eV in the final-state part alone), 0.09 eV for Cl (3%; 7 molecules; 0.03 eV in the final-state part alone), 0.04 eV for Hf (2%; 3 molecules; 0.25 eV in the final-state part alone), 0.03 eV for F (3%; 8 molecules; 0.01 eV in the final-state part alone) and 0.03 eV for O (2%; 8 molecules; 0.05 eV in the final-state part alone). In tests on a few insulators and semiconductors, a line moved by 0.03 eV on average and 0.16 at most with the holes twice as far apart, at the same coverage (21 holes, in PBEsol); by 0.03 eV on average and 0.10 at most with a thicker slab (9 holes, in PBEsol); by 0.01 eV on average and 0.08 at most with a finer k-mesh (15 holes, in PBEsol); by 0.03 eV on average and 0.13 at most with a cutoff of 600 eV and exact projectors (9 holes, in r²SCAN). Between our thin slabs of one compound, the distance of the substrate's own lines from each other varies by up to about 0.4 eV (0.7 in SrTiO₃). No shift of a surface species from a free molecule was checked against measurements, and such a one also has the error of the face's vacuum level. The lines are for this coverage, and include the field of the species in the other cells. In three PBEsol tests outside metals, a quarter of the coverage moved a line by 0.14 to 0.37 eV, or 14 to 27% of the species' change to the vacuum level. A line also depends on its structure: bonds 0.02 Å shorter moved one molecule's Hf 4f by 0.22 eV.", "doubts_on_the_structure": ["It counts as whole, but has 1 Zr–Cl bond stretched by over 18%, and so has gone part of the way to a reaction."], "substrate": {"about": "Its own lines are of a hole on one atom near the clean slab's middle, which is only 5 Å under its outermost atoms, moved by their initial-state shifts to the mean of that element's atoms there.", "binding_energy_eV": {"Hf 4f7/2": {"r²SCAN": 23.8, "HSE06": 23.9, "PBEsol": 23.3}, "O 1s": {"r²SCAN": 537.84, "HSE06": 537.95, "PBEsol": 537.83}}, "standard_deviation_of_those_atoms'_levels_in_r²SCAN_eV": {"Hf": 0.08, "O": 0.21}, "electronic_permittivity_in_the_slab's_middle_in_r²SCAN": 4.4, "change_of_the_vacuum_level_from_the_clean_face's_in_r²SCAN_eV": 0.42}, "lines": [{"line": "Zr 3d5/2", "atom": "Zr1", "which_is": "Zr in ZrCl4, bonded to 4 Cl, and to 3 F of the surface", "atoms_like_it_with_itself": 1, "bond_lengths_ang": {"Cl": [2.32, 2.33, 2.34, 2.84], "surface F": [2.17, 2.5, 2.62]}, "height_over_the_clean_face's_outermost_heavy_atom_ang": 1.4, "binding_energy_eV": {"r²SCAN": 188.86, "HSE06": 188.92, "PBEsol": 188.4}, "shifts": [{"from": "free ZrCl4's Zr bonded to 4 Cl", "eV": {"r²SCAN": -0.49, "HSE06": -0.43, "PBEsol": -0.56}, "initial-state_part_in_r²SCAN_eV": 0.4, "final-state_part_in_r²SCAN_eV": -0.89}], "in_r²SCAN": {"bader_charge_without_and_with_the_hole_e": [2.45, 2.42], "species'_gain_of_bader_electrons_with_the_hole": 0.18, "correction_for_the_hole's_images_already_included_eV": 2.93}}, {"line": "Cl 2p3/2", "atom": "Cl2", "which_is": "Cl in ZrCl4, bonded to Zr, and to Hf of the surface", "atoms_like_it_with_itself": 1, "bond_lengths_ang": {"Zr": [2.84], "surface Hf": [2.53]}, "height_over_the_clean_face's_outermost_heavy_atom_ang": 0.5, "binding_energy_eV": {"r²SCAN": 204.75, "HSE06": 204.83, "PBEsol": 204.72}, "shifts": [{"from": "free ZrCl4's Cl bonded to Zr", "eV": {"r²SCAN": -1.25, "HSE06": -1.2, "PBEsol": -1.29}, "initial-state_part_in_r²SCAN_eV": -0.09, "final-state_part_in_r²SCAN_eV": -1.16}], "in_r²SCAN": {"bader_charge_without_and_with_the_hole_e": [-0.63, 0.06], "species'_gain_of_bader_electrons_with_the_hole": 0.22, "correction_for_the_hole's_images_already_included_eV": 2.66}}, {"line": "Cl 2p3/2", "atom": "Cl3", "which_is": "Cl in ZrCl4, bonded to Zr", "atoms_like_it_with_itself": 3, "bond_lengths_ang": {"Zr": [2.32]}, "height_over_the_clean_face's_outermost_heavy_atom_ang": 3.1, "binding_energy_eV": {"r²SCAN": 204.65, "HSE06": 204.7, "PBEsol": 204.66}, "shifts": [{"from": "free ZrCl4's Cl bonded to Zr", "eV": {"r²SCAN": -1.35, "HSE06": -1.33, "PBEsol": -1.34}, "initial-state_part_in_r²SCAN_eV": -0.4, "final-state_part_in_r²SCAN_eV": -0.95}], "in_r²SCAN": {"bader_charge_without_and_with_the_hole_e": [-0.54, 0.12], "species'_gain_of_bader_electrons_with_the_hole": 0.13, "range_of_the_like_atoms'_initial-state_shifts_from_this_one_eV": [-0.13, 0.01], "correction_for_the_hole's_images_already_included_eV": 3.01}}, {"line": "Hf 4f7/2", "atom": "Hf4", "which_is": "surface Hf bonded to 3 O and 4 F, and to Cl of the species", "atoms_like_it_with_itself": 1, "bond_lengths_ang": {"O": [1.96, 2.13, 2.3], "F": [2.07, 2.13, 2.14, 2.44], "species Cl": [2.53]}, "height_over_the_clean_face's_outermost_heavy_atom_ang": -2.0, "doubt": "Its energy was slow to settle, probably as electrons drifted into a level that the hole pulls down. So every functional's value may include some or all of that transfer, and a measured line may be split, or lie higher. ", "binding_energy_eV": {"r²SCAN": 24.8, "HSE06": 24.95, "PBEsol": 24.22}, "shifts": [{"from": "the substrate's own line", "eV": {"r²SCAN": 0.99, "HSE06": 1.05, "PBEsol": 0.93}, "initial-state_part_in_r²SCAN_eV": 0.92, "final-state_part_in_r²SCAN_eV": 0.07}], "in_r²SCAN": {"bader_charge_without_and_with_the_hole_e": [2.69, 2.81], "correction_for_the_hole's_images_already_included_eV": 2.45}}, {"line": "F 1s", "atom": "F5", "which_is": "surface F bonded to 2 Hf, and to Zr of the species", "atoms_like_it_with_itself": 1, "bond_lengths_ang": {"Hf": [2.13, 2.18], "species Zr": [2.5]}, "height_over_the_clean_face's_outermost_heavy_atom_ang": -0.8, "binding_energy_eV": {"r²SCAN": 692.6, "HSE06": 692.62, "PBEsol": 692.42}, "in_r²SCAN": {"bader_charge_without_and_with_the_hole_e": [-0.75, -0.04], "correction_for_the_hole's_images_already_included_eV": 2.55}}, {"line": "F 1s", "atom": "F6", "which_is": "surface F bonded to Hf, and to Zr of the species", "atoms_like_it_with_itself": 1, "bond_lengths_ang": {"Hf": [1.98], "species Zr": [2.62]}, "height_over_the_clean_face's_outermost_heavy_atom_ang": -0.6, "binding_energy_eV": {"r²SCAN": 691.43, "HSE06": 691.43, "PBEsol": 691.28}, "in_r²SCAN": {"bader_charge_without_and_with_the_hole_e": [-0.73, -0.01], "correction_for_the_hole's_images_already_included_eV": 2.55}}, {"line": "F 1s", "atom": "F7", "which_is": "surface F bonded to Hf, and to Zr of the species", "atoms_like_it_with_itself": 1, "bond_lengths_ang": {"Hf": [2.03], "species Zr": [2.17]}, "height_over_the_clean_face's_outermost_heavy_atom_ang": -0.1, "binding_energy_eV": {"r²SCAN": 692.43, "HSE06": 692.46, "PBEsol": 692.26}, "in_r²SCAN": {"bader_charge_without_and_with_the_hole_e": [-0.74, 0.0], "correction_for_the_hole's_images_already_included_eV": 2.63}}], "agreement_of_the_functionals": {"shifts_whose_sign_they_agree_on": 4, "shifts_whose_sign_they_disagree_on": 0, "their_mean_span": "0.09 eV, or 9% of the shifts' mean size"}, "clean_face's_top_atoms'_binding_energies_in_r²SCAN_eV": ["F bonded to Hf, 0.0 Å deep: 690.96", "Hf bonded to 5 F and 3 O, 1.8 Å deep: 24.59", "F bonded to 2 Hf, 0.9 Å deep: 692.22", "F bonded to 3 Hf, 1.4 Å deep: 693.89", "Hf bonded to 5 F and 4 O, 2.1 Å deep: 25.17", "Hf bonded to 3 O and 4 F, 2.2 Å deep: 24.73", "Hf bonded to 3 F and 4 O, 2.7 Å deep: 24.60"], "structure": {"about": "In Å, with z along the outward normal. The atoms with lines are numbered, and the rest of the species and the slab's nearest atoms follow.", "cell_ang": [[11.87, 0.0, 0.0], [-4.945, 11.033, 0.0], [0.0, 0.0, 24.0]], "atoms": ["Zr1 0.00 0.00 0.00", "Cl2 -1.93 1.87 -0.90", "Cl3 -1.50 -0.03 1.77", "Hf4 -1.40 1.79 -3.38", "F5 0.25 1.19 -2.18", "F6 1.58 -0.74 -1.95", "F7 -1.17 -1.15 -1.42", "Cl 1.11 -1.94 0.69", "Cl 1.50 1.66 0.64", "O -1.90 3.69 -3.35", "Hf 1.75 0.41 -3.55", "Hf -1.66 -1.91 -3.24", "F -2.56 0.12 -3.01", "O -1.46 1.33 -5.45", "F 0.53 2.24 -4.19", "O -3.52 2.07 -4.24", "F -0.30 -0.32 -3.87", "F 2.61 1.79 -2.26", "F 0.06 -3.02 -2.49", "O 2.12 -1.59 -4.34", "O 3.81 -0.07 -3.29", "F -3.72 -1.86 -2.22", "F -4.30 3.01 -1.94", "F 2.99 -3.36 -2.78", "F 0.70 4.25 -2.50", "Hf 4.20 -1.94 -3.62", "O -2.49 -3.73 -3.21", "Hf -3.98 4.06 -3.45", "Hf -4.39 0.22 -4.12", "Hf 1.23 -3.44 -4.09", "Hf -3.09 2.28 -6.39"]}, "run_times": ["the ground state of a slab in VASP, in PBEsol and then r²SCAN and then HSE06, with its answer to a field (137 atoms): 4,116 s on 16 vCPUs (AMD EPYC).", "a core hole of a slab in VASP, in PBEsol and then r²SCAN and then HSE06, 7 runs (137 atoms): 2,100 to 3,081 s each on 16 vCPUs (AMD EPYC, Intel Xeon)."]}